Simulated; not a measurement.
{"formula": "Ba2NiSi3", "space_group": "P-62m", "property": "vacancy", "of": {"defect": "Ba vacancy", "site": ["Ba", "3f", 0.2874, 0, 0], "charge": 0}, "method": {"name": "r²SCAN supercell, relaxed in a fixed cell", "program": "dft", "known_error": "In 25 pure metals the vacancy's energy was 0.3 eV from the measured one on average and up to 1.1 eV off; no alloy or metallic compound was checked, and of magnetic compounds only two oxides, whose O vacancies were 0.3 and 0.9 eV too high."}, "notes": ["It is in a supercell of 54 atoms that repeats every 11.4 Å.", "In the compound the chemical potential of Ba is at most its element's, and wherever it is lower, the vacancy costs less by as much.", "An element's sites are numbered in the order in which the structure lists them."], "structure": {"cell": {"a": 11.429, "c": 3.89}, "sites": [["Ba", "3f", 0.2874, 0, 0], ["Ba", "3f", 0.6178, 0, 0], ["Ni", "1a", 0, 0, 0], ["Ni", "2c", "1/3", "2/3", 0], ["Si", "3g", 0.8777, 0, 0.5], ["Si", "6k", 0.2207, 0.5381, 0.5]], "relaxed_in": "r²SCAN", "starting_structure": "a measured one from the Crystallography Open Database"}, "values": {"formation_energy_with_its_atom_put_in_its_element_eV": 2.12, "the_same_with_no_atom_moved_eV": 2.66, "element_as": "bcc Ba (space group Im-3m)", "change_of_net_moment_muB": 0.0}, "ground_state": {"method": "r²SCAN", "program": "dft", "energy_above_hull_meV_per_atom": 2, "magnetic_order": "none"}, "notes_on_the_results": {"notes": ["Of the sites that DFT relaxed, the cheapest is Ba1.", "Relaxing moves the nearest atoms: 1 Ni by 0.12 Å inwards; 8 Si by 0.02 Å outwards; 5 Ba by 0.17 to 0.50 Å inwards.", "A learned potential (PET-OMat) gave DFT its first guesses, and found no other low minimum by pushing the atoms around this vacancy. From the undistorted crystal, DFT reached the same energy. Also relaxed: Ba2, 0.01 eV higher (its largest move is Ba's 0.33 Å)."]}, "run_times": {"this_property": ["The learned potential PET-OMat, relaxations of a supercell with a vacancy (53 atoms, 2 defect positions): 29 s on 16 vCPUs (AMD EPYC).", "r²SCAN relaxation in a fixed cell, 3 runs (3×3×3 k-mesh): from 1.7 min (53 atoms, 4 steps) to 8.1 min (54 atoms, 5 steps) on 4 vCPUs (AMD EPYC), summing to 12 min.", "r²SCAN relaxation in a fixed cell, 2 runs (53 atoms, 3×3×3 k-mesh, 6 steps): 5 s each on one H100 GPU.", "r²SCAN single point, 12 runs: from 38 s (18 atoms, 375 k-points) to 12 min (53 atoms, 3×3×3 k-mesh, spin-polarised) on 4 vCPUs, summing to 48 min.", "r²SCAN single point, 2 runs (53 atoms, 3×3×3 k-mesh, spin-polarised): 5 s each on one H100 GPU.", "Together these used 4.1 vCPU-hours and 19 s of an H100.", "Its runs, timed or not, include those on the perfect crystal, but not any shared ones behind its element's energy."]}}